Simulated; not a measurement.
{"formula": "TlTi2Br6", "space_group": "C2/m", "property": "relaxed structure and formation energy", "method": {"name": "r²SCAN+U+rVV10 (U = 1.4 eV on Ti)", "program": "our DFT code", "known_error": "On oxides and halides with a U in our tests, it missed measured formation enthalpies by 0.03 eV per atom and volumes by 2% on average. Its competing phases and elements may have used any of our builds. Put on one zero, their energies agreed within 0.13 meV per atom in nine of ten, but about one magnetic run in fifty ended in another state."}, "notes": ["A learned potential took the relaxation's first steps, and DFT finished it. No distortion of lower symmetry was looked for, except any that an order of spins or orbitals brings, so the crystal may be unstable against one.", "The values with spin–orbit coupling rest on a further run, with no atom moved and the spins started along c. All the others leave it out. In our tests on six compounds, our DFT code and VASP differed by 0.01 eV per atom on average in the coupling's effect on the formation energy.", "The hull is built from a list of measured and predicted phases of these elements, in the same method. Most of those were relaxed by a learned potential and then loosely by DFT, which in a few left the potential's cell as it was.", "The energies of the metals with a U, and of O₂, F₂ and Cl₂, each have a shift that is fitted to measured formation enthalpies.", "A label such as Br1 counts that element's sites, in the structure's order.", "The formation energy is relative to hcp Tl, Ti's fitted energy and solid Br₂.", "Our list of phases has no other structure of this formula, so none was compared.", "In our tests on five chlorides and bromides, the gap in r²SCAN with a U was up to 1.5 eV too narrow.", "r²SCAN+U+rVV10 can choose the wrong magnetic order, or give one to a crystal that really has none.", "With a U, an order of the d orbitals can distort a crystal far more than it really does."], "caution": "Some of these results are doubtful; see the notes after them.", "values": {"formation_energy_eV_per_atom": -1.305, "energy_above_hull_meV_per_atom": 32, "band_gap_eV": 0.38, "gap_is_direct": false, "least_direct_gap_eV": 0.44, "density_g_per_cm3": 4.48, "volume_Å3_per_atom": 32.07, "magnetic_order": "ferromagnetic", "kind_of_order_is_decided_in_this_method": false, "net_moment_μB_per_formula_unit": 3.0, "formation_energy_with_spin_orbit_eV_per_atom": -1.282, "band_gap_with_spin_orbit_eV": 0.37, "dimensions_of_bonding": 3, "is_polar": false, "nearest_neighbours_Å": {"Ti–Br": 2.61, "Tl–Br": 3.23}, "neighbours": {"Tl": "6 Br (4 at 3.23 and 2 at 3.28 Å) [TlBr₆ octahedron, angles 78 to 102°]", "Ti": "6 Br (2 at 2.61, 2 at 2.66 and 2 at 2.67 Å) [TiBr₆ octahedron, angles 83 to 97°]", "Br1": "2 Ti at 2.61 Å (88° apart) and 1 Tl at 3.28 Å", "Br2": "2 Ti at 2.66 and 2.67 Å (97° apart) and 1 Tl at 3.23 Å"}, "shortest_distances_of_other_pairs_Å": {"Ti–Ti": 3.64}, "lowest_mixture_of_other_formulas": [{"formula": "TiBr3", "space_group": "P-1", "share_of_atoms": 0.444, "formation_energy_eV_per_atom": -1.432, "structure_is_from": "the Materials Project"}, {"formula": "TiBr2", "space_group": "P-3m1", "share_of_atoms": 0.333, "formation_energy_eV_per_atom": -1.465, "structure_is_from": "the Materials Project"}, {"formula": "TlBr", "space_group": "Pm-3m", "share_of_atoms": 0.222, "formation_energy_eV_per_atom": -0.954, "structure_is_from": "the Materials Project"}], "energy_above_that_mixture_meV_per_atom": 32}, "structure": {"cell": {"a": 6.79, "b": 11.472, "c": 7.412, "beta": 90.59}, "sites": [["Tl", "2a", 0, 0, 0], ["Ti", "4h", 0, 0.3416, 0.5], ["Br", "4i", 0.3735, 0, 0.7236], ["Br", "8j", 0.1724, 0.1767, 0.3029]], "relaxed_in": "r²SCAN+U+rVV10 (U = 1.4 eV on Ti)", "before_relaxation": {"source": "a calculated one from the Alexandria database", "space_group": "P-31m", "cell": {"a": 6.663, "c": 7.777}, "sites": [["Tl", "1a", 0, 0, 0], ["Ti", "2d", "1/3", "2/3", 0.5], ["Br", "6k", 0.3555, 0, 0.3045]]}}, "notes_on_the_results": {"notes": ["Another state ties with parallel spins, which are shown by convention.", "The crystal's relaxation began in space group P-31m with 9 atoms in the primitive cell, and didn't keep that symmetry.", "Through its 6 Br, Tl shares corners with 12 Ti. Through its 6 Br, Ti shares edges with 3 Ti, and corners with 6 Tl.", "The magnetic order is undecided, since the lowest states are too close to rank with confidence.", "Occupations of the d shells' natural orbitals, out of 1 for each spin, with U = 1.4 eV on Ti: Ti, majority 0.99, 0.57, 0.21, 0.18, 0.07 and minority 0.18, 0.17, 0.06, 0.05 × 2.", "The electrons with a U may settle in several states, and this is the lowest that a search found in this cell. The orbitals with a U have less symmetry than the starting structure, and the atoms were free to follow.", "The band gap is indirect, from the zone-boundary point k = (0.5, 0.5, −0.5) to Γ. Both edges of the gap belong to the majority spin. The least direct gap within one spin lies at Γ. Here k is in the reciprocal axes of the conventional cell.", "Spin–orbit coupling changes the gap by at most a third, and on average narrows the direct gaps by under a third of the least one, so the bands are taken not to be inverted by it."]}, "run_times": {"relaxation_and_ground_state": ["The learned potential PET-MAD, first guess at the structure, which DFT may not use (9 atoms): 12 s on 4 vCPUs (AMD EPYC).", "Our DFT code, r²SCAN+U+rVV10 single point, 6 runs (9 atoms, spin-polarised): from 44 s to 2.6 min (both of those: 48 k-points) on 4 vCPUs (Intel Xeon), summing to 10 min.", "Our DFT code, r²SCAN+U+rVV10 search for the lowest filling of the orbitals, 3 runs (9 atoms, 12 k-points, spin-polarised, light settings): 26 s to 8.9 min each on 4 vCPUs (Intel Xeon), summing to 13 min.", "Our DFT code, r²SCAN+U+rVV10 single point, 7 runs (9 atoms): from 14 s (60 k-points, light settings) to 28 s (60 k-points, spin-polarised, light settings) on 4 vCPUs (Intel Xeon), summing to 2.3 min.", "Our DFT code, r²SCAN+U+rVV10 single point, 16 runs (spin-polarised): from 7 s (18 atoms, 30 k-points, light settings) to 26 s (18 atoms, 48 k-points, light settings) on 16 vCPUs (Intel Xeon), summing to 3.7 min.", "Our DFT code, r²SCAN+U+rVV10 relaxation, 6 runs (spin-polarised): from 11 s (9 atoms, 144 k-points, 2 steps) to 51 s (18 atoms, 98 k-points, 2 steps) on 16 vCPUs (Intel Xeon), summing to 2.6 min.", "Our DFT code, r²SCAN+U+rVV10 single point with band energies, 3 runs (9 atoms, spin-polarised): from 7 s (45 k-points, bands at 14 k-points) to 33 s (196 k-points, bands at 134 k-points) on 16 vCPUs (Intel Xeon), summing to 63 s.", "Our DFT code, r²SCAN+U+rVV10+SOC single point with band energies, 2 runs (9 atoms, 45 k-points): 26 s (with a search for the band edges over many further k-points) and 28 s (bands at 14 k-points) on 16 vCPUs (Intel Xeon).", "Together these used 3.9 vCPU-hours."]}}